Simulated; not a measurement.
{"step": "(CH3)3CNH2* → CH3C(CH2)(CH3)NH2* + H*", "covered_by": "CO*, 8 in the cell, or 7.9 a nm²", "face": "Ru(0001)", "about": "Part of a network of reactions for the thermal atomic layer deposition of Ru on itself. The slab was cut from the crystal at rev-vdW-DF2's lattice (a = 2.711, c = 4.276 Å), and is 6.4 Å thick, with its lowest 50% of atoms held. In rev-vdW-DF2's tests of this slab with Cl, CO and an adatom, a finer k-mesh than the energies' moved an energy of adsorption by up to 0.01 eV (0.5%), a wider cell (where the site was the same) by 0.01 eV (0.6%), and more held layers by 0.07 eV (3.3%), where the percentages are of those energies' mean size.", "method": "Plane-wave PAW DFT in our DFT code. rev-vdW-DF2 made the structures and vibrations, from starts that learned potentials proposed, and r²SCAN+rVV10, optB88-vdW and RPBE are single points on those structures. optB88-vdW is close kin to rev-vdW-DF2, so their agreement shows little. RPBE has no dispersion, so it binds large fragments too weakly, to the slab and to each other. A star marks what is adsorbed. Energies are electronic, with no zero-point energy unless they say so. PET-MAD ran with D3 dispersion. The slab is Ru64, with its lowest 32 atoms held, in a cell of 1.02 nm² by 25 Å, with a dipole correction. Its k-mesh is 2×2 shifted for structures and 3×3 shifted for energies, which are extrapolated from a Gaussian smearing of 0.2 eV. Each energy had a search for lower electronic states. rev-vdW-DF2's also tested for a magnet, and the other methods have spin only where it found one. In a bond or a structure the slab's atoms are marked (s) and the layer's (l), and z is from the slab's highest atom under the layer alone. Atoms count as bonded within 1.22 times the sum of their covalent radii plus 0.1 Å, and hollows of different stacking aren't told apart. Wavenumbers are with the slab held still, so by the reduced mass the stretch of a bond to one of its atoms is too low, by up to about half where that atom is much the lighter. The layer is held still too, so the stretch of a heavy atom's bond to one of its light atoms can be several times too low. The layer's copies are spectators, and whatever the equation names is added to them. Every structure has that same count, which stay whole on the slab but are arranged anew, and its energy is taken against the layer alone, as its own search arranged it, which needn't be the lowest way. What is added can squeeze the spectators into the rest of a small cell, which can cost more than on a wide face at this coverage. Only a metal atom that is added, bare or in a complex, may bond to spectators, and not if one of its ligands is their like. Any other bond to one counts as another species, and so as another step. Whether such a layer would form, or last at a process's temperature, isn't tested here. Each reactant and product is at its lowest found, in a cell of its own with the whole layer.", "the_layer_alone_in_rev-vdW-DF2": {"copies_by_their_bonds": {"C to 1 Ru": 8}}, "search": "The learned potential PET-MAD began 18 scans and 40 guesses with the bonds half made, tried tops in 64 further arrangements of the spectators, and refined the lowest. DFT tried 3 of its lowest paths, and a lower one may exist. Moves between sites, of the spectators too, are taken to be faster than the step.", "known_errors": ["Against 15 barriers of small molecules on Ru, Rh, Ir and NiAl, derived from measurements (three are those of functionals that match molecular beams, one of them RPBE), the mean absolute error was 0.41 eV (46% of the mean size) in rev-vdW-DF2, 0.50 (55%) in r²SCAN+rVV10, 0.35 (39%) in optB88-vdW and 0.16 (18%) in RPBE. On average rev-vdW-DF2 put the 7 from the gas 0.56 eV (77%) too low, the 5 splittings on the surface 0.29 eV (31%) too low and the 3 recombinations 0.28 eV (22%) too high. In rev-vdW-DF2, 29 differences between them of over 0.2 eV (0.87 on average) were 58% off, and 86% had the right sign. So rev-vdW-DF2 missed our pass mark (0.2 eV and 25%, with differences under 50% off and 85% right in sign). RPBE met it. Trends between faces are barely tested. No measured case had a halogen, a precursor or a large ligand, or was on Mo or a silicide.", "That check is of clean faces. Among spectators only two values were checked, water's binding among O on Ru and CO's barrier to burning among O on Rh (with 0.44 of a layer, against the measured 0.5), and the mean absolute error was 0.18 eV (20% of the mean size) in rev-vdW-DF2, 0.33 (37%) in r²SCAN+rVV10, 0.18 (21%) in optB88-vdW and 0.27 (30%) in RPBE. These are too few for a pass.", "A lower arrangement may exist. A fragment that is no step's reactant has seldom had such a start.", "Of 161 random states and tops on covered faces, a search twice as long from another seed found one lower by over 0.1 eV for 29 (18%), by 1.12 eV at most, and only a higher one for 25. It found one for 1 of the 2 that had none.", "In 14 random cases with no spin in the narrower cells, VASP's r²SCAN+rVV10 gave the saddles' heights over their two ends within 0.008 eV of this program's on average (1.0% of their mean size), and 0.04 eV at worst."], "outcome": "The top is a saddle that was converged on DFT's forces, with a negative curvature along its mode. DFT relaxations from its two sides gave the structures before and after it. Those could stop at 0.05 eV/Å, so either may be a shelf and no true minimum.", "top_above_the_reactants_eV": {"covered": {"rev-vdW-DF2": 0.66, "r²SCAN+rVV10": 0.69, "optB88-vdW": 0.78, "RPBE": 0.92, "range": "0.26 eV, 34% of their mean size (0.12 eV without RPBE)"}, "clean": {"rev-vdW-DF2": 0.57, "r²SCAN+rVV10": 0.56, "optB88-vdW": 0.69, "RPBE": 0.85}}, "top_above_the_free_molecule_eV": {"covered": {"rev-vdW-DF2": -1.35, "r²SCAN+rVV10": -1.48, "optB88-vdW": -1.09, "RPBE": 1.42, "range": "2.90 eV, 217% of their mean size (0.39 eV without RPBE)", "signs": "differ, but only by RPBE's"}, "clean": {"rev-vdW-DF2": -0.86, "r²SCAN+rVV10": -1.09, "optB88-vdW": -0.79, "RPBE": 0.54}}, "rise_of_the_top_from_the_clean_face_eV": {"rev-vdW-DF2": -0.49, "r²SCAN+rVV10": -0.39, "optB88-vdW": -0.3, "RPBE": 0.87, "range": "1.36 eV, 265% of their mean size (0.19 eV without RPBE)", "signs": "differ, but only by RPBE's"}, "rates": {"about": "By transition-state theory, at kT/h over the highest in free energy of the top and the two sides, with no tunnelling, diffusion or count of equivalent paths. Where two fragments meet, a constant is per site, and is to be multiplied by both coverages. The adsorbate's atoms vibrate harmonically on a rigid slab, with imaginary modes and those under 50 cm⁻¹ raised to that, which understates the entropy of what is loosely bound. They leave out the layer's own vibrations and the entropy of its arrangements. The products apart have no energy here, so no rise to them is counted.", "°C": [200, 300, 400], "forward": {"rev-vdW-DF2_zero_point_change_to_the_top_eV": -0.15, "rev-vdW-DF2_prefactor_over_the_top_at_300_°C_per_s": "2.3e+12", "log10_rate_constant_per_s": {"rev-vdW-DF2": [6.9, 7.9, 8.6], "r²SCAN+rVV10": [6.6, 7.7, 8.4], "optB88-vdW": [5.6, 6.8, 7.7], "RPBE": [4.1, 5.6, 6.7], "range": [2.8, 2.3, 1.9], "range_without_RPBE": [1.3, 1.1, 0.9]}}, "from_the_gas": {"about": "Of an ideal gas that is trapped at every collision, and then either leaves or takes this step, on 15 sites a nm². It assumes a free way to where the path begins, which may be a ready hole in the layer, so the real chance may be orders of magnitude lower.", "collisions_per_site_and_s_at_10_Pa": [9400.0, 8600.0, 7900.0], "log10_chance_per_collision_if_the_way_in_is_free": {"rev-vdW-DF2": [0.0, 0.0, 0.0], "r²SCAN+rVV10": [0.0, 0.0, 0.0], "optB88-vdW": [0.0, 0.0, 0.0], "RPBE": [-20.1, -17.5, -15.7], "range": [20.1, 17.5, 15.7], "range_without_RPBE": [0.0, 0.0, 0.0]}}}, "in_rev-vdW-DF2": {"apart": {"(CH3)3CNH2*": "N to 1 Ru", "H*": "H to 3 Ru"}, "along_the_path": {"before": {"eV_against_the_top_on_the_structures_mesh": -0.68, "parting_C6–H7_Å": 1.12, "bonded": "N to 1 Ru"}, "top": {"eV_against_the_top_on_the_structures_mesh": 0.0, "parting_C6–H7_Å": 1.6, "bonded": "C to 1 Ru; H to 1 Ru; N to 1 Ru"}, "after": {"eV_against_the_top_on_the_structures_mesh": -0.46, "parting_C6–H7_Å": 2.66, "bonded": "C to 1 Ru; H to 3 Ru; N to 1 Ru"}}, "at_the_top": {"bonds_to_the_slab_Å": {"C6–Ru(s)": [2.32], "H7–Ru(s)": [1.71], "N14–Ru(s)": [2.19]}, "own_bonds_Å": {"C1–C5": 1.52, "C5–C6": 1.52, "C5–C10": 1.54, "C5–N14": 1.5}, "bader_charge_e": 0.14, "bader_charges_e": {"C1": 0.01, "C5": 0.33, "C6": -0.17, "C10": 0.01, "N14": -1.0}, "work_function_eV": {"the_layer_alone": 6.34, "with_it": 5.61}, "wavenumbers_cm-1": "941i 84 118 127 182 221 231 241 288 375 390 432 445 508 567 667 728 778 880 911 940 973 1026 1083 1131 1135 1196 1256 1329 1354 1363 1374 1392 1421 1444 1449 1576 1661 2699 2936 2943 2977 3017 3029 3037 3048 3249 3297", "to_the_nearest_spectators_Å": ["H15–O(l) 1.97", "H16–O(l) 2.03", "H8–C(l) 2.50"], "structure_Å": "C1 0.00 0.00 3.03; H2 0.93 -0.29 3.54; H3 0.05 -0.50 2.03; H4 -0.86 -0.43 3.56; C5 -0.13 1.51 2.92; C6 -1.44 1.95 2.27; H7 -1.66 0.81 1.16; H8 -2.28 1.49 2.82; H9 -1.57 3.04 2.33; C10 -0.06 2.12 4.33; H11 -0.14 3.22 4.29; H12 0.89 1.85 4.82; H13 -0.88 1.73 4.95; N14 1.02 2.04 2.13; H15 1.13 3.04 2.38; H16 1.88 1.59 2.47; Ru(s) -1.64 2.03 -0.04; Ru(s) 1.04 2.00 -0.07; O(l) 0.86 4.99 2.51; O(l) 3.51 0.38 2.52; C(l) -4.49 2.05 1.81"}}, "notes": ["In RPBE the reactant lies above the free molecule at this structure, so barriers and rates from that state mean little there."], "doubts": ["The barrier to getting through the layer from the gas has no estimate here, and may be what limits this step."], "run_times": ["a search for a fragment's layers with the learned potential PET-MAD (104 atoms): 2,716 s on 16 vCPUs (AMD EPYC).", "anneals by molecular dynamics, and relaxations with a learned potential, and not DFT (80 atoms): 136 s on one shared H100.", "relaxations with a learned potential, and not DFT (80 atoms): 2 s on one shared H100.", "rev-vdW-DF2 relaxation of a slab in our DFT code, 4 runs (80 atoms): 74 to 128 s each on 16 vCPUs (AMD EPYC).", "rev-vdW-DF2 single point on a slab in our DFT code, with a search for lower electronic states, 4 runs (80 to 96 atoms): 51 to 458 s each on 16 vCPUs (AMD EPYC, Intel Xeon).", "a search for a fragment's poses with the learned potential PET-MAD (80 atoms): 494 s on 16 vCPUs (AMD EPYC).", "a search for a step's saddles with the learned potential PET-MAD, 2 runs (80 to 96 atoms): 447 to 1,011 s each on 16 vCPUs (AMD EPYC).", "a search for a fragment's poses among spectators with the learned potential PET-MAD (96 atoms): 675 s on 16 vCPUs (Intel Xeon).", "rev-vdW-DF2 search for a saddle and its ends in our DFT code, with the learned potential PET-MAD choosing the steps (96 atoms): 792 s on 16 vCPUs (AMD EPYC).", "r²SCAN+rVV10 single point on a slab in our DFT code, with a search for lower electronic states, 2 runs (80 to 96 atoms): 245 to 271 s each on 16 vCPUs (AMD EPYC).", "optB88-vdW single point on a slab in our DFT code, with a search for lower electronic states, 2 runs (80 to 96 atoms): 61 to 98 s each on 16 vCPUs (AMD EPYC, Intel Xeon).", "RPBE single point on a slab in our DFT code, with a search for lower electronic states, 2 runs (80 to 96 atoms): 66 to 120 s each on 16 vCPUs (AMD EPYC, Intel Xeon).", "rev-vdW-DF2 force constants of an adsorbate by finite differences in our DFT code, 3 runs (96 atoms): 549 to 1,194 s each on 16 vCPUs (AMD EPYC, Intel Xeon)."]}